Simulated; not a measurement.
{"formula": "BeSiN2", "space_group": "I-42d", "property": "lattice thermal conductivity", "of": {"temperature_K": 300}, "method": {"name": "the phonons' Boltzmann equation with three-phonon, four-phonon and isotope scattering, and wave-like tunnelling between branches, on forces from r²SCAN", "program": "The DFT code, phono3py 4.13 and FourPhonon 1.3, with our own scripts for the force constants", "known_error": "In our test of r²SCAN near 300 K on 44 crystals that are bonded in three dimensions, it lay typically 13% above single crystals' measured values and 50% above polycrystals', and one in ten was off by a factor of 2."}, "notes": ["The crystal is taken as perfectly ordered, and any mixing of its elements on one kind of site, as in a solid solution, would usually lower the conductivity, and greatly if their masses differ widely.", "The conductivity is a mean over directions, for the perfect lattice as it is at 0 K, whether or not that survives to this temperature.", "The force constants were fitted to the forces in 140 randomly displaced supercells, with Born charges found by perturbation theory with r²SCAN.", "The strongest bonds set the cubic forces' share, which says little of a loosely held atom.", "The carriers' medians are weighted by the heat that each mode carries, and that of the free path needn't be the product of the other two. These medians follow whichever modes still carry the heat, so more scattering can raise them.", "Branches are counted from the lowest at each wavevector.", "The phonons' mesh has 1,210 wavevectors, and a listed mode's share of the heat is that of all its equivalent wavevectors together. The modes nearest Γ also stand for the longer waves that the mesh misses, so their shares, and those of the lowest frequencies, depend on the mesh.", "The grains' walls are taken to scatter every phonon. The values by axis within one grain have the bulk crystal's tunnelling.", "Wavevectors q are in the reciprocal axes of the conventional cell.", "The remaining notes are on the crystal's structure and ground state.", "The gap in r²SCAN is typically 20 to 30% too narrow, by our tests."], "structure": {"cell": {"a": 4.051, "c": 8.116}, "sites": [["Be", "4a", 0, 0, 0], ["Si", "4b", 0, 0, 0.5], ["N", "8d", 0.2558, 0.25, 0.125]], "relaxed_in": "r²SCAN", "starting_structure": "a calculated one from the Alexandria database"}, "values": {"conductivity_W_per_m_K": 180, "conductivity_by_axis_W_per_m_K": {"a": 170, "b": 170, "c": 200}, "isotopically_pure_conductivity_W_per_m_K": 190, "conductivity_in_100_nm_grains_W_per_m_K": 69, "conductivity_by_axis_within_one_100_nm_grain_W_per_m_K": {"a": 66, "b": 66, "c": 74}, "frequency_below_which_heat_is_carried_in_100_nm_grains_cm-1": {"50%": 284, "90%": 545}, "percent_of_heat_by_the_lowest_three_branches_in_100_nm_grains": 62, "lattice_thermal_diffusivity_mm2_per_s": 72, "isochoric_heat_capacity_MJ_per_m3_K": 2.5, "heat_carriers": {"median_free_path_nm": 180, "median_speed_km_per_s": 6.5, "median_lifetime_ps": 24, "percent_of_heat_capacity_that_carries_half_the_heat": 3.6}, "frequency_below_which_heat_is_carried_cm-1": {"50%": 218, "90%": 475}, "percent_of_heat_by_frequency_cm-1": {"0 to 100": 17, "100 to 200": 29, "200 to 300": 29, "300 to 400": 9, "400 to 500": 8, "500 to 600": 6, "over 600": 2}, "percent_of_heat_by_branch": {"1": 37, "2": 20, "3": 22, "4": 4, "5": 3, "6": 3, "7 to 24": 11}, "modes_that_carry_the_most_heat": [{"branch": 3, "at": "q = (1/11, 0, 0)", "equivalent_wavevectors": 4, "frequency_cm-1": 82, "speed_km_per_s": 11, "lifetime_ps": 150, "percent_of_heat": 3.6}, {"branch": 1, "at": "q = (1/11, 0, 1/5)", "equivalent_wavevectors": 8, "frequency_cm-1": 69, "speed_km_per_s": 6.3, "lifetime_ps": 220, "percent_of_heat": 3.3}, {"branch": 3, "at": "q = (1/11, 0, 1/5)", "equivalent_wavevectors": 8, "frequency_cm-1": 142, "speed_km_per_s": 12, "lifetime_ps": 43, "percent_of_heat": 2.3}, {"branch": 3, "at": "q = (0, 0, 1/5)", "equivalent_wavevectors": 2, "frequency_cm-1": 96, "speed_km_per_s": 12, "lifetime_ps": 120, "percent_of_heat": 1.8}, {"branch": 1, "at": "q = (1/11, 1/11, 0)", "equivalent_wavevectors": 4, "frequency_cm-1": 63, "speed_km_per_s": 6.0, "lifetime_ps": 230, "percent_of_heat": 1.5}, {"branch": 2, "at": "q = (1/11, 1/11, 1/5)", "equivalent_wavevectors": 8, "frequency_cm-1": 94, "speed_km_per_s": 7.3, "lifetime_ps": 86, "percent_of_heat": 1.4}, {"branch": 1, "at": "q = (2/11, 1/11, 1/5)", "equivalent_wavevectors": 16, "frequency_cm-1": 126, "speed_km_per_s": 6.8, "lifetime_ps": 55, "percent_of_heat": 1.4}, {"branch": 1, "at": "q = (1/11, 0, 2/5)", "equivalent_wavevectors": 8, "frequency_cm-1": 130, "speed_km_per_s": 8.4, "lifetime_ps": 61, "percent_of_heat": 1.2}], "heat_capacity_weighted_anharmonic_linewidth_percent_of_frequency": 0.15, "cubic_forces_at_classical_thermal_displacements_percent_of_harmonic": 11, "four_phonon_percent_of_heat_carrying_phonons_scattering": 2, "tunnelling_percent_of_conductivity": 0}, "ground_state": {"method": "r²SCAN", "program": "dft", "energy_above_hull_meV_per_atom": 0, "magnetic_order": "none"}, "notes_on_the_results": {"notes": ["The conductivity would be 3% higher without four-phonon scattering, and 3% lower in the relaxation-time approximation.", "Our own correction for the longest sound waves, which phono3py's mesh samples poorly, gives 8% of the conductivity.", "By the fitted force constants, the lowest optical mode at Γ is 456 cm⁻¹, moving the atoms mostly perpendicular to c, with 64% of its kinetic energy on Si, 24% on N and 12% on Be; and the lowest mode of the waves that double the cell, at q = (1/2, 0, 1/2), is 261 cm⁻¹, with 63% of its kinetic energy on Si and 34% on N.", "A separate calculation of its harmonic spectrum, by frozen waves, found no imaginary mode at its own wavevectors."]}, "run_times": {"this_property": ["Drawing of randomly displaced supercells: 2 s on 4 vCPUs (AMD EPYC).", "r²SCAN single point, 144 runs: from 6 s (24 atoms, 18 k-points) to 14 s (40 atoms, 12 k-points) on 4 vCPUs (AMD EPYC), summing to 22 min.", "r²SCAN DFPT permittivity and Born charges with their ground state (8 atoms, 128 k-points, further k-points of its own for the field's response): 7 s on 4 vCPUs (AMD EPYC).", "phono3py and FourPhonon, phonon Boltzmann transport with three-phonon scattering and randomly sampled four-phonon processes, after a fit of force constants to given forces (8 atoms, 1,210 three-phonon q-points): 2.4 min on 16 vCPUs (AMD EPYC).", "Together these used 2.1 vCPU-hours."]}}